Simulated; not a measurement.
{"formula": "Ta4InC2As", "space_group": "P-6m2", "property": "relaxed structure and formation energy", "method": {"name": "r²SCAN", "program": "dft", "known_error": "On alloys and other crystals with few anions or none in our tests, it missed measured formation enthalpies by 0.05 eV per atom and volumes by 1.5% on average. Its competing phases and elements may have used any of our builds. Put on one zero, their energies agreed within 0.13 meV per atom in nine of ten, but about one magnetic run in fifty ended in another state."}, "notes": ["A learned potential took the relaxation's first steps, and DFT finished it. No distortion of lower symmetry was looked for, except any that an order of spins or orbitals brings, so the crystal may be unstable against one.", "The values with spin–orbit coupling rest on a further run, with no atom moved. All the others leave it out.", "The hull is built from a list of measured and predicted phases of these elements, in the same method. Most of those were relaxed by a learned potential and then loosely by DFT, which in a few left the potential's cell as it was.", "In our tests the cohesive energies of 22 transition metals missed by 0.4 eV per atom on average, and a compound carries its elements' errors in proportion.", "The states at the Fermi level are averaged over about 0.1 eV.", "A label such as Ta1 counts that element's sites, in the structure's order.", "Our list of phases has no other structure of this formula, so none was compared."], "values": {"formation_energy_eV_per_atom": -0.552, "energy_above_hull_meV_per_atom": 69, "cohesive_energy_eV_per_atom": 7.09, "band_gap_eV": 0.0, "states_at_fermi_level_per_eV_per_atom": 0.39, "unenhanced_sommerfeld_coefficient_mJ_per_K2_per_mol_of_atoms": 0.92, "density_g_per_cm3": 13.05, "volume_Å3_per_atom": 14.91, "magnetic_order": "none", "formation_energy_with_spin_orbit_eV_per_atom": -0.552, "band_gap_with_spin_orbit_eV": 0.0, "states_at_fermi_level_with_spin_orbit_per_eV_per_atom": 0.39, "dimensions_of_bonding": 3, "is_polar": false, "nearest_neighbours_Å": {"Ta–C": 2.19, "Ta–As": 2.64, "Ta–In": 3.02}, "neighbours": {"Ta1": "3 C at 2.22 Å, 3 As at 2.64 Å and 9 Ta (3 at 2.97 and 6 at 3.25 Å) [TaC₃As₃ octahedron, angles 76 to 94°]", "Ta2": "3 C at 2.19 Å, 9 Ta (3 at 2.97 and 6 at 3.25 Å) and 3 In at 3.02 Å", "In": "6 Ta at 3.02 Å and 6 In at 3.25 Å [anticuboctahedron]", "C": "6 Ta (3 at 2.19 and 3 at 2.22 Å)", "As": "6 Ta at 2.64 Å"}, "lowest_mixture_of_other_formulas": [{"formula": "Ta2C", "space_group": "P-3m1", "share_of_atoms": 0.75, "formation_energy_eV_per_atom": -0.698, "structure_is_from": "the Materials Project"}, {"formula": "InAs", "space_group": "F-43m", "share_of_atoms": 0.25, "formation_energy_eV_per_atom": -0.39, "structure_is_from": "the Materials Project"}], "energy_above_that_mixture_meV_per_atom": 69}, "structure": {"cell": {"a": 3.249, "c": 13.042}, "sites": [["Ta", "2g", 0, 0, 0.3579], ["Ta", "2h", "1/3", "2/3", 0.1813], ["In", "1a", 0, 0, 0], ["C", "2i", "2/3", "1/3", 0.2672], ["As", "1d", "1/3", "2/3", 0.5]], "relaxed_in": "r²SCAN", "before_relaxation": {"source": "a calculated one from the Open Quantum Materials Database", "space_group": "P-6m2", "cell": {"a": 3.244, "c": 13.253}, "sites": [["Ta", "2g", 0, 0, 0.3572], ["Ta", "2h", "1/3", "2/3", 0.1803], ["In", "1a", 0, 0, 0], ["C", "2i", "2/3", "1/3", 0.2664], ["As", "1d", "1/3", "2/3", 0.5]]}}, "notes_on_the_results": {"notes": ["Through its 3 C and 3 As, Ta1 shares a face with 1 Ta, edges with 9 Ta, and corners with 9 Ta (Ta–C/As–Ta 138 to 179°). Through its 3 C, Ta2 shares edges with 3 Ta, and corners with 9 Ta (Ta–C–Ta 96 to 179°). That count leaves out In.", "The formation energy is relative to bcc Ta, tetragonal In, graphite and black As (not its usual form).", "No lower state came from starting with parallel spins."]}, "run_times": {"relaxation_and_ground_state": ["The learned potential PET-MAD, first guess at the structure, which DFT may not use (8 atoms): 14 s on 4 vCPUs (AMD EPYC).", "r²SCAN single point, 5 runs (8 atoms): from 7 s (98 k-points, spin-polarised) to 15 s (363 k-points, spin-polarised, light settings) on 4 vCPUs, summing to 59 s.", "r²SCAN relaxation (8 atoms, 432 k-points, 5 steps): 17 s on 4 vCPUs (Intel Xeon).", "r²SCAN relaxation (8 atoms, 900 k-points, 4 steps): 11 s on 16 vCPUs (AMD EPYC).", "r²SCAN single point with band energies (8 atoms, 432 k-points, bands at 150 k-points): 30 s on 4 vCPUs (Intel Xeon).", "r²SCAN single point with density of states (8 atoms, 243 k-points, 1,944-point k-mesh for the density of states): 24 s on 4 vCPUs (AMD EPYC).", "r²SCAN+SOC single point with density of states (8 atoms, 243 k-points, 1,944-point k-mesh for the density of states): 22 s on 16 vCPUs (AMD EPYC).", "Together these used 18 vCPU-minutes."]}}